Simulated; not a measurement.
{"formula": "Mg2Cu4Zn3", "space_group": "C2/m", "property": "orbital make-up of the electronic states", "method": {"name": "r²SCAN, with Löwdin's projections of the states", "program": "our DFT code", "known_error": "In our tests on 61 crystals, our DFT code and VASP agreed within 0.05 eV on a centre and 1 point on a share nine times in ten, but another choice of orbitals often changes a share by 10 to 60% of itself, and typically moves a centre by 0.1 eV, or by 0.3 for an early metal's d and 0.7 for a metal's p."}, "notes": ["Our DFT code projects the states on free atoms' orbitals, made orthogonal by Löwdin's method, and our own script averages over energy, so counts and shares are approximate.", "A shell's centre is the mean energy of the middle 80% of its filled states, over all its element's atoms, and its marks are the means around their 10% and 90% points. Its count includes its share of the bonds, so a formally empty shell has one too.", "In our tests against measurement (in arXiv:1505.05245 and arXiv:2007.11150), r²SCAN put the d states of Zn and Cd 1.6 to 3.2 eV too high.", "Energies are from the Fermi level, and states are counted down to −12 eV, or −17 for Zn 3d. A shell may have gaps between its marks, so its centre is a mean and needn't be a level. Weight in a distant band can pull a mark far out, and the centre too.", "Densities of states are of both spins, and are converged to about 5%, except beside narrow peaks and in dips. Those at the Fermi level are averaged over about 0.1 eV, so beside a steep edge they take in its tail."], "caution": "Some of these results are doubtful; see the notes after them.", "values": {"filled_shells": {"Cu 3d": {"electrons_per_atom": 9.8, "centre_eV": -3.25, "lower_mark_eV": -4.2, "upper_mark_eV": -2.4}, "Zn 3d": {"electrons_per_atom": 10.0, "centre_eV": -7.73, "lower_mark_eV": -8.1, "upper_mark_eV": -7.3}}, "states_at_the_fermi_level_per_eV_per_atom": 0.25, "mean_states_per_eV_per_atom_in_ranges_from_the_fermi_level": {"−1.5 to 0 eV": 0.31, "−0.3 to 0 eV": 0.25, "0 to 0.3 eV": 0.24, "0 to 1.5 eV": 0.21}, "shares_at_the_fermi_level_percent": {"Cu 3d": 11, "Zn 3d": 1, "the rest": 89}, "states_at_the_fermi_level_per_eV_per_atom_of_its_element": {"Cu 3d": 0.06, "Zn 3d": 0.006}}, "structure": {"cell": {"a": 12.427, "b": 4.284, "c": 4.957, "beta": 110.18}, "sites": [["Mg", "4i", 0.3385, 0, 0.6784], ["Cu", "4i", 0.2242, 0, 0.0955], ["Cu", "4i", 0.4399, 0, 0.232], ["Zn", "2a", 0, 0, 0], ["Zn", "4i", 0.1074, 0, 0.582]], "relaxed_in": "r²SCAN", "starting_structure": "a calculated one from the Alexandria database"}, "ground_state": {"method": "r²SCAN", "program": "our DFT code", "energy_above_hull_meV_per_atom": 102, "magnetic_order": "none"}, "notes_on_the_results": {"notes": ["Within 1.5 eV of the Fermi level the density of states, per eV and atom and averaged over about 0.1 eV, is highest (0.37) at the lower end of that range. Within 1.5 eV of the Fermi level it is lowest (0.18) at the upper end of that range.", "The rest of the states lies in shells that aren't named, such as most elements' outer s, or in no orbital, as between the atoms. At the Fermi level it is so large that the named shells are a poor description. Most metals' empty p shells aren't projected on, so their neighbours' counts and shares take in part of that weight."]}, "run_times": {"this_property": ["Our DFT code, r²SCAN single point with density of states (9 atoms, 648 k-points, 3,584-point k-mesh for the density of states): 81 s on 16 vCPUs (Intel Xeon)."]}}